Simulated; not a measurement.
{"property": "how strain changes a point defect's energies", "host": "fcc Rh", "formula": "Rh", "defect": "Al on a site of Rh", "symbol": "Al_Rh", "method": "Plane-wave PAW DFT, in a supercell of 108 sites with 6×6×6 k-points, Methfessel–Paxton smearing of 0.2 eV and the defect's own symmetry, at 0 K and without vibrations, dispersion or spin–orbit coupling. It started on that site and was rattled and relaxed, and no other site was searched. PBEsol relaxed the atoms to 0.005 eV/Å without strain, and to 0.01 at each strain of the series. r²SCAN and RPBE each moved the atoms again, without strain. Each method has its own lattice and elastic constants, and its cutoff's middle is 390 eV in PBEsol, 450 eV in r²SCAN and 390 eV in RPBE. Each relaxed cell was searched for lower electronic states of that symmetry. A strained one starts from the unstrained structure and magnetic order, so another form may come lower under strain. Dipoles come from the stress less the perfect supercell's, averaged over the defect's own symmetry.", "known_error": "On about 4×4×4 k-points the main method (PBEsol, or RPBE in Fe, Co and Ni) missed 63 measured volumes of solutes and vacancies in elemental metals by just over 25% of their mean size on average, with every clear sign right, which narrowly fails a mark that was set beforehand. It was worst in iron and for both vacancies that were checked, whose contractions came out about twice the measured ones. No compound was checked. The series' departures from straight lines depend on the k-mesh, and are unsure.", "definitions": "Strain and stress are positive in tension. The conventional cell's a lies along x and its b in the plane of x and y, and tensors are listed as xx, yy, zz, yz, xz and xy. The elastic dipole is minus the formation energy's slope in the strain, with the atoms' chemical potentials fixed. The relaxation volume is that energy's slope in the pressure, where 1 Å³ is 6.24 meV/GPa. It's the crystal's change of volume at a fixed number of sites. An atom's listed neighbours are only its nearest, and may leave out bonds that are over about a tenth longer. Under biaxial strain the crystal is a film on the named plane with a free face, and under uniaxial stress a bar along the named direction with free sides, both by linear elasticity.", "notes": [], "host_crystal": {"space_group": "Fm-3m", "a_b_c_Å": {"PBEsol": [3.78, 3.78, 3.78], "r²SCAN": [3.8, 3.8, 3.8], "RPBE": [3.853, 3.853, 3.853]}, "volume_per_atom_Å3": {"PBEsol": 13.5, "r²SCAN": 13.72, "RPBE": 14.3}, "bulk_modulus_GPa": {"PBEsol": 296, "r²SCAN": 282, "RPBE": 239}, "elastic_constants_in_PBEsol_GPa": {"C11": 473, "C12": 208, "C44": 214}}, "structure_in_PBEsol": {"point_group_within_0.04_Å": "m-3m", "in_words": "One Al has 12 Rh at 2.67 Å, and lies on a site of Rh, which in the perfect crystal has 12 neighbours at a mean 2.67 Å.", "nearest_atoms_Å": ["Al 0.00 0.00 0.00", "Rh 1.89 1.89 0.00", "Rh 1.89 0.00 1.89", "Rh 1.89 0.00 -1.89", "Rh -1.89 1.89 0.00", "Rh -1.89 -1.89 0.00", "Rh 0.00 -1.89 -1.89", "Rh -1.89 0.00 1.89", "Rh 0.00 1.89 1.89", "Rh 0.00 -1.89 1.89", "Rh 1.89 -1.89 0.00", "Rh -1.89 0.00 -1.89", "Rh 0.00 1.89 -1.89"]}, "Bader_charges_and_volumes_in_PBEsol": "Al +1.99 e and 5.4 Å³", "elastic_dipole_eV": {"PBEsol": [0.0, 0.0, 0.0, 0.0, 0.0, 0.0], "r²SCAN": [-0.3, -0.3, -0.3, 0.0, 0.0, 0.0], "RPBE": [-0.3, -0.3, -0.3, 0.0, 0.0, 0.0]}, "relaxation_volume_Å3": {"PBEsol": 0.0, "r²SCAN": -0.2, "RPBE": -0.2}, "slopes_of_the_formation_energy": {"meV_per_%_of_biaxial_strain": {"(1 1 1)": {"PBEsol": 0, "r²SCAN": 5, "RPBE": 4}}, "meV_per_%_of_strain_under_uniaxial_stress": {"[1 0 0]": {"PBEsol": 0, "r²SCAN": 1, "RPBE": 1}}}, "agreement_of_the_methods": "Each of the defect's volumes and slopes has 3 methods. All are close to zero in every method.", "series_in_PBEsol": {"hydrostatic_pressure": {"volume_change_%": [-1.5, 0.0, 1.5], "pressure_GPa": [4.63, 0.0, -4.26], "defect": {"change_in_formation_energy_meV": [-2, 0, -2], "mean_distance_from_Al_to_its_12_nearest_Rh_Å": [2.654, 2.668, 2.682]}}, "biaxial_strain_on_(1 1 1)": {"strain_%": [-2.0, -1.0, 0.0, 1.0, 2.0], "stress_GPa": [-14.8, -6.96, 0.0, 6.14, 11.53], "volume_change_per_unit_strain": 1.47, "defect": {"change_in_formation_energy_meV": [-24, -6, 0, -6, -22], "mean_distance_from_Al_to_its_12_nearest_Rh_Å": [2.64, 2.654, 2.668, 2.682, 2.697]}}, "uniaxial_stress_along_[1 0 0]": {"strain_%": [-1.0, 0.0, 1.0], "stress_GPa": [-3.49, 0.0, 3.43], "volume_change_per_unit_strain": 0.39, "defect": {"change_in_formation_energy_meV": [-3, 0, -3], "mean_distance_from_Al_to_its_12_nearest_Rh_Å": [2.664, 2.668, 2.672]}}}, "run_times": ["PBEsol relaxation, in the DFT code (108 atoms): 37 s on 32 vCPUs (AMD EPYC).", "PBEsol relaxation and search for lower states of the perfect supercell, in the DFT code (108 atoms): 90 s on 32 vCPUs (AMD EPYC).", "PBEsol relaxation and search for lower states, in the DFT code (108 atoms): 243 s on 32 vCPUs (AMD EPYC).", "PBEsol relaxations and searches for lower states under strain of the perfect supercell, in the DFT code, 3 runs (108 atoms): 235 to 547 s each on 32 vCPUs (AMD EPYC).", "PBEsol relaxations and searches for lower states under strain, in the DFT code, 3 runs (108 atoms): 439 to 944 s each on 32 vCPUs (AMD EPYC).", "r²SCAN relaxation and search for lower states of the perfect supercell, in the DFT code (108 atoms): 166 s on 32 vCPUs (AMD EPYC).", "r²SCAN relaxation and search for lower states, in the DFT code (108 atoms): 527 s on 32 vCPUs (AMD EPYC).", "RPBE relaxation and search for lower states of the perfect supercell, in the DFT code (108 atoms): 82 s on 32 vCPUs (AMD EPYC).", "RPBE relaxation and search for lower states, in the DFT code (108 atoms): 273 s on 32 vCPUs (AMD EPYC)."]}